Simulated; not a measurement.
{"formula": "Zn2SnSiAs4", "space_group": "I-4", "property": "surface energy and band edges", "of": {"face": "(1 0 1)", "terminations": ["half a plane of Zn, with As at 0.66 Å beneath it as cut", "half a plane of Zn, with As at 0.78 Å beneath it as cut"]}, "method": {"name": "r²SCAN on a slab, with HSE06 for the band edges that are marked so", "program": "dft", "known_error": "In our tests on ten faces, ionisation energies were on average 0.4 eV off in HSE06 and 0.8 in r²SCAN, and up to 1.1 and 1.7 too low (MgO), and seven faces' affinities 0.3 and 0.4 eV off on average, and up to 0.9 and 1.2; the surface energy is untested."}, "notes": ["The band edges given are the crystal's own.", "The surface stress is rough: in our test on one face of a metal, it went from 0.8 to 1.9 N/m with the mesh and the thickness.", "The cut leaves half of one plane on each side, and a face that ends in a whole plane can have very different values.", "The cut breaks 8.2 Zn–As (2.45 to 2.48 Å) and 2.7 Sn–As (2.61 Å) bonds per nm², for the two new faces together.", "The slab's two sides differ, so its energy and stress are their means, and any pair of numbers is in the order of the terminations.", "The slab is bare and stoichiometric. A learned potential (PET-OMat) chose its cut and starting positions, from which r²SCAN relaxed it, with its middle held. A reconstruction may have been missed.", "The values leave out spin–orbit coupling."], "caution": "Some of these results are doubtful; see the notes after them.", "values": {"mean_surface_energy_J_per_m2": 0.83, "ionisation_energy_eV": [5.02, 4.91], "electron_affinity_eV": [4.04, 3.94], "ionisation_energy_hse06_eV": [5.22, 5.01], "electron_affinity_hse06_eV": [3.85, 3.64], "work_function_eV": [4.83, 4.73], "mean_tensile_surface_stress_averaged_over_directions_N_per_m": 0.7, "outer_atoms_move_out_from_slab_middle_A": [{"Zn": -1.1}, {"Zn": -0.93}]}, "structure": {"cell": {"a": 5.733, "c": 11.356}, "sites": [["Zn", "2a", 0, 0, 0], ["Zn", "2c", 0, 0.5, 0.25], ["Sn", "2b", 0, 0, 0.5], ["Si", "2d", 0, 0.5, 0.75], ["As", "8g", 0.2297, 0.2454, 0.8672]], "relaxed_in": "r²SCAN", "starting_structure": "a calculated one from the Open Quantum Materials Database", "slab": {"atoms": 64, "thickness_A": 20.5, "surface_cell": {"a": 6.98, "b": 10.7, "gamma": 102.2}}}, "ground_state": {"method": "r²SCAN", "program": "dft", "energy_above_hull_meV_per_atom": 7, "magnetic_order": "none"}, "notes_on_the_results": {"notes": ["Relaxing forms new As–As bonds of 2.65 Å.", "It moves Zn atoms by up to 1.2 Å, so the values are of a face that has rearranged, and may no longer end as it was cut.", "The slab has no gap, because its faces have states of their own or charge passes between them. Moments or a larger reconstruction could open a gap and lower the energy.", "HSE06 was run on a mesh that is coarse for a slab with no gap, so its band edges are less sure.", "Another cut of this face gives 0.86 J/m², as the mean of its two sides.", "The remaining notes are on the crystal's structure and ground state.", "At its size, the gap in r²SCAN is typically 20 to 40% too narrow, by our tests, and can be under half the real one."]}, "run_times": {"this_property": ["The learned potential PET-OMat, first guess at the structure, which DFT may not use (8 atoms): 9 s on 4 vCPUs (AMD EPYC).", "The learned potential PET-OMat, screening and relaxations of candidate slabs, 3 runs (at most 128 atoms): from 51 s (1 face) to 6.3 min (14 faces) on 16 vCPUs, summing to 8.6 min.", "r²SCAN single point, 31 runs: from 13 s (24 atoms, 12 k-points, cell with vacuum) to 5.2 min (64 atoms, 48 k-points, cell with vacuum) on 16 vCPUs (AMD EPYC), summing to 39 min.", "r²SCAN single point, 3 runs: from 20 s (8 atoms, 225 k-points) to 37 s (24 atoms, 9 k-points, cell with vacuum) on 4 vCPUs (AMD EPYC), summing to 78 s.", "r²SCAN relaxation in a fixed cell, 12 runs (cell with vacuum): from 40 s (24 atoms, 16 k-points, 5 steps) to 6.7 min (64 atoms, 24 k-points, 9 steps) on 16 vCPUs (AMD EPYC), summing to 22 min.", "r²SCAN single point with band energies, 3 runs (cell with vacuum): from 90 s (40 atoms, 25 k-points, bands at 20 k-points) to 2.9 min (64 atoms, 15 k-points, bands at 22 k-points) on 16 vCPUs (AMD EPYC), summing to 7.2 min.", "r²SCAN single point with band energies, 2 runs (8 atoms, bands at 1 k-point): 7 s (75 k-points) and 9 s (5×5×5 k-mesh) on 4 vCPUs (AMD EPYC).", "HSE06 single point with band energies (8 atoms, 75 k-points, bands at 3 k-points): 29 s on 16 vCPUs (AMD EPYC).", "HSE06 single point, 5 runs (cell with vacuum): from 6.1 min (24 atoms, 9 k-points) to 67 min (48 atoms, 6 k-points) on 16 vCPUs (AMD EPYC), summing to 3.0 h.", "Together these used 69 vCPU-hours.", "These runs were for 6 cuts of its faces together."]}}